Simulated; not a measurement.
{"material": "amorphous Be₀.₅Si₀.₅O₁.₀₉N₀.₂₇ on monolayer MoS₂", "family": "amorphous insulators on monolayer channels", "design": {"channel": "MoS2", "host": "Be", "guest": "Si", "share": 0.5, "nitrogen": 0.2}, "what": "one periodic stack of amorphous Be₀.₅Si₀.₅O₁.₀₉N₀.₂₇ and monolayer MoS₂, with two interfaces", "formula": "Be31Mo12H8N18O70S24Si31", "method": "A stack is periodic, with one perfect trigonal prismatic sheet of 12 formula units between the two faces of a film of the insulator. The film was melted and quenched alone by the learned potential PET-MAD, with every mass set to 25 u, and four hydrogens on each face, which extra anions balance (two H₂O in an oxide). Restraints kept it within 21 Å, the anions apart, and each hydrogen on an anion near its face. That potential, with D3's dispersion, laid the sheet on the film and set the stack's height. Then r²SCAN+rVV10 relaxed its atoms for up to about eight steps at Γ, and r²SCAN at one other k-point lined up the sheet and the film's middle by the potentials at their atoms. The insulator's edges are medians over 6 cells of the glass alone, which PET-MAD quenched and r²SCAN relaxed. They are from PBE0 with 1/ε∞ of exact exchange, in one snapshot of PET-MAD's zero-point and 300 K vibrations. The sheet is cut from the 2H crystal, as r²SCAN+rVV10 relaxes that. Its edges are the free sheet's in HSE06, each moved as spin–orbit coupling moves r²SCAN's. The code is our DFT code, but for the crystal, the spin–orbit shifts and the glass's ε∞, which are VASP's. VASP is version 6.6.1, in our patched build r9 for the channel, and its unpatched build for the permittivity. Stacks and cells of the glass are tested by their structures, with limits of our own, and those that fail are left out of the means. A stack fails if its film flew apart in the melt, if its film is polarised, if it holds a molecule of N₂, or if it partly crystallised. A cell of the glass fails for either of the last two reasons, and also counts as partly crystallised if neighbouring cations' bond-order vectors q₆ overlap by over 0.5 on average. One with a bond between two anions is also run in r²SCAN on 2×2×2 k-points, and fails unless it has a gap of at least 0.5 eV there. Any that fail several tests are counted under only one. The method's own check against measurements was made without these tests. A film counts as polarised if its ions' formal charges, such as −2 for O, add up to a dipole of over 15 e Å, or if its potential varies by over 1 eV with depth. That potential is r²SCAN's at the atoms, less the bulk glass's, averaged over each of six layers 3 Å deep, and without the part that the two surfaces share in the median of this design's films.", "check_against_measurements": {"summary": "This method failed its check, against 20 barriers for holes by photoemission on MoS₂ and WS₂ of one or more layers. A change of insulator was 1.31 eV off (root mean square), where 0.5 was allowed and predicting no change gives 1.28. The values were 1.0 eV off, and the worst, one each of TiO₂ and ZnO, 2.5 eV. Three changes of channel on silica were 0.95 eV off, against 0.57. Six conduction edges by internal photoemission were from 0.4 eV too low to 1.4 eV too high. These figures are from before hydrogen was tethered to the anions in the melt. The channel's gap, which the barrier for electrons subtracts, is unchecked, as are the density, the permittivity and the bonds.", "properties": {}}, "caveats": ["A stack has a gap if r²SCAN gives it over 0.3 eV at its one k-point. The others are averaged in, and the mean is unsound if they are the majority.", "By our own rule, a cell is partly crystallised if its cations' strongest Bragg peak is over half a perfect crystal's. Glassy ones have 0.15 to 0.4 of it, and some lie between.", "The hybrid's gaps of these glasses can miss those of real films by about 2 eV either way. Silica's is 9.9 eV against a measured 8.9 (Afanas'ev and Stesmans, 2000).", "The quick quench leaves defects in some films, such as molecules of water, or silicon with under four anions."], "caution": "Some of these results are doubtful; see the notes after them.", "against_photoemission": "This very pair wasn't compared. In the check's SiO₂ on monolayer MoS₂, the insulator's conduction edge over the channel's valence edge is 1.41 eV above one group's measured value. In the check's SiO₂ on multilayer MoS₂, the insulator's conduction edge over the channel's valence edge is 0.97 eV above one group's measured value. Nitrogen moves the valence edge, and this design may miss by another amount.", "this_stack": {"electron_barrier_ev": 3.088, "hole_barrier_ev": 2.214, "r2scan_gap_at_one_k_point_ev": 2.021}, "mean_of_all_stacks": {"electron_barrier_ev": 3.053, "hole_barrier_ev": 2.253, "percent_with_a_gap": 100.0}, "stacks_in_the_mean": "6 of 16", "partly_crystallised": false, "strongest_bragg_peak_of_the_cations": 0.166, "closest_pair_across_without_hydrogen": {"atoms": "S–O", "angstrom": 3.12}, "hydrogens_on_no_anion": 0, "oxygens_with_two_or_more_hydrogens": 0, "silicons_with_under_four_anions": 1, "quench_ps": 15.0, "structure_from_learned_potential": {"lattice_angstrom": [[11.0, 0.0, 0.0], [-5.5, 9.526, 0.0], [0.0, 0.0, 27.011]], "sites_fractional": [["Mo", 0.1643, 0.6593, 0.0544], ["S", 0.8304, 0.3242, 0.9987], ["S", 0.8309, 0.3258, 0.1123], ["Mo", 0.3314, 0.9935, 0.0542], ["S", 0.9975, 0.659, 0.9969], ["S", 0.9981, 0.6606, 0.112], ["Mo", 0.1639, 0.1594, 0.054], ["S", 0.8311, 0.8263, 0.9966], ["S", 0.8312, 0.8266, 0.1114], ["Mo", 0.3311, 0.4927, 0.0542], ["S", 0.9977, 0.1601, 0.9965], ["S", 0.9977, 0.1597, 0.1115], ["Mo", 0.4985, 0.8268, 0.0545], ["S", 0.1636, 0.4922, 0.997], ["S", 0.165, 0.4933, 0.1121], ["Mo", 0.4977, 0.326, 0.0544], ["S", 0.1646, 0.993, 0.9965], ["S", 0.165, 0.9932, 0.1111], ["Mo", 0.6648, 0.6595, 0.0542], ["S", 0.3315, 0.3264, 0.9966], ["S", 0.3306, 0.3261, 0.1117], ["Mo", 0.8312, 0.9934, 0.0541], ["S", 0.4986, 0.6599, 0.9968], ["S", 0.4984, 0.6599, 0.1118], ["Mo", 0.6627, 0.158, 0.055], ["S", 0.3312, 0.8265, 0.9968], ["S", 0.3313, 0.827, 0.1119], ["Mo", 0.8308, 0.493, 0.0548], ["S", 0.4981, 0.16, 0.997], ["S", 0.4968, 0.1597, 0.1121], ["Mo", 0.998, 0.8265, 0.0541], ["S", 0.6647, 0.4926, 0.9968], ["S", 0.6638, 0.4932, 0.112], ["Mo", 0.9985, 0.3257, 0.0547], ["S", 0.6642, 0.9935, 0.9969], ["S", 0.6649, 0.9928, 0.1121], ["Be", 0.601, 0.1195, 0.5207], ["O", 0.0622, 0.0851, 0.3147], ["O", 0.1488, 0.6829, 0.3956], ["O", 0.7002, 0.2942, 0.5081], ["Si", 0.0233, 0.1686, 0.361], ["O", 0.3187, 0.6333, 0.8903], ["O", 0.7781, 0.3511, 0.2941], ["O", 0.673, 0.8763, 0.6003], ["O", 0.3415, 0.5406, 0.804], ["O", 0.0627, 0.4813, 0.6533], ["Be", 0.4506, 0.0583, 0.8101], ["Be", 0.502, 0.7807, 0.6005], ["Be", 0.4143, 0.2957, 0.7833], ["O", 0.7709, 0.4645, 0.4321], ["O", 0.4, 0.8298, 0.5866], ["Be", 0.8774, 0.8275, 0.6557], ["O", 0.0514, 0.1524, 0.8009], ["O", 0.7141, 0.2268, 0.3836], ["O", 0.5062, 0.4297, 0.8153], ["Be", 0.7225, 0.9655, 0.5447], ["O", 0.3199, 0.1583, 0.3568], ["Si", 0.7865, 0.1448, 0.4073], ["O", 0.8746, 0.5724, 0.6422], ["Be", 0.0712, 0.9042, 0.5838], ["O", 0.832, 0.6346, 0.3574], ["Si", 0.6419, 0.369, 0.4664], ["O", 0.6779, 0.8525, 0.5045], ["Be", 0.1601, 0.6166, 0.4429], ["N", 0.1362, 0.079, 0.595], ["Si", 0.5329, 0.7343, 0.3546], ["Be", 0.1222, 0.375, 0.6399], ["O", 0.559, 0.8481, 0.7242], ["N", 0.8484, 0.0931, 0.3594], ["O", 0.0328, 0.2295, 0.6174], ["O", 0.3317, 0.9342, 0.4285], ["N", 0.3914, 0.0752, 0.6038], ["O", 0.6616, 0.0185, 0.4406], ["O", 0.3833, 0.9261, 0.7709], ["Si", 0.9093, 0.3717, 0.8492], ["Be", 0.0091, 0.2446, 0.8341], ["Be", 0.1654, 0.0603, 0.3543], ["O", 0.278, 0.7112, 0.7075], ["O", 0.5262, 0.4959, 0.6881], ["Si", 0.0459, 0.1548, 0.5648], ["Be", 0.2193, 0.8191, 0.7872], ["N", 0.9089, 0.579, 0.5428], ["Si", 0.6852, 0.1683, 0.7056], ["O", 0.0855, 0.073, 0.7115], ["N", 0.379, 0.2975, 0.5495], ["O", 0.1239, 0.883, 0.7737], ["Si", 0.2183, 0.844, 0.3828], ["Si", 0.9469, 0.9876, 0.2698], ["O", 0.9289, 0.2428, 0.4403], ["Si", 0.348, 0.9342, 0.569], ["Be", 0.2534, 0.2245, 0.5068], ["N", 0.2049, 0.4846, 0.4469], ["O", 0.54, 0.1143, 0.3082], ["O", 0.1186, 0.9175, 0.3866], ["O", 0.653, 0.9139, 0.818], ["O", 0.4689, 0.6454, 0.6265], ["O", 0.8084, 0.9969, 0.2691], ["Si", 0.4564, 0.9432, 0.3047], ["O", 0.3027, 0.8836, 0.3314], ["O", 0.8455, 0.4217, 0.8021], ["O", 0.1348, 0.4389, 0.7397], ["O", 0.7039, 0.1217, 0.7597], ["Be", 0.4117, 0.824, 0.7333], ["N", 0.4882, 0.2345, 0.4412], ["Be", 0.9204, 0.6578, 0.6956], ["Be", 0.3418, 0.8369, 0.4773], ["O", 0.8977, 0.8231, 0.2874], ["O", 0.2748, 0.0002, 0.697], ["Be", 0.3928, 0.0546, 0.7384], ["Si", 0.8856, 0.4271, 0.6463], ["Be", 0.0407, 0.0942, 0.6511], ["O", 0.2278, 0.0799, 0.4754], ["O", 0.8627, 0.4411, 0.893], ["N", 0.1202, 0.2484, 0.5129], ["Si", 0.1205, 0.9425, 0.7199], ["O", 0.5235, 0.132, 0.6999], ["Si", 0.375, 0.0744, 0.4646], ["O", 0.4279, 0.8999, 0.2464], ["Be", 0.082, 0.7021, 0.5305], ["O", 0.4061, 0.1567, 0.7839], ["Be", 0.3589, 0.5974, 0.4838], ["Be", 0.1228, 0.0194, 0.4307], ["Si", 0.8244, 0.6257, 0.5852], ["Si", 0.6674, 0.8502, 0.7651], ["O", 0.3754, 0.3901, 0.4038], ["N", 0.82, 0.3307, 0.5966], ["N", 0.0428, 0.0322, 0.2181], ["Be", 0.7353, 0.493, 0.3817], ["O", 0.3252, 0.338, 0.7465], ["O", 0.0077, 0.5904, 0.726], ["Si", 0.8576, 0.405, 0.5392], ["O", 0.723, 0.7132, 0.6744], ["Si", 0.4412, 0.2905, 0.3851], ["Si", 0.6942, 0.0808, 0.8205], ["O", 0.6841, 0.0822, 0.5543], ["O", 0.6062, 0.4748, 0.4953], ["O", 0.1853, 0.7085, 0.4906], ["Si", 0.2714, 0.4527, 0.3909], ["O", 0.2014, 0.6901, 0.8138], ["Si", 0.7813, 0.71, 0.3224], ["Si", 0.2283, 0.5736, 0.8391], ["Si", 0.5875, 0.6103, 0.6388], ["O", 0.9929, 0.8167, 0.6885], ["Be", 0.6725, 0.6179, 0.7249], ["O", 0.6263, 0.6823, 0.3202], ["Si", 0.3216, 0.1797, 0.5956], ["Be", 0.9747, 0.0538, 0.754], ["Si", 0.1404, 0.5645, 0.7089], ["O", 0.5652, 0.0896, 0.8446], ["Be", 0.4018, 0.1016, 0.6617], ["N", 0.9031, 0.7998, 0.5945], ["Be", 0.4941, 0.565, 0.8017], ["N", 0.6381, 0.5496, 0.5886], ["O", 0.3696, 0.2448, 0.6549], ["Be", 0.7385, 0.9682, 0.6478], ["N", 0.4279, 0.0059, 0.5109], ["Si", 0.6029, 0.8517, 0.4553], ["Be", 0.8335, 0.9003, 0.5903], ["O", 0.7846, 0.5703, 0.7355], ["N", 0.5933, 0.3717, 0.353], ["O", 0.8835, 0.975, 0.6494], ["O", 0.8287, 0.937, 0.7492], ["O", 0.718, 0.0976, 0.6568], ["O", 0.0837, 0.1139, 0.4049], ["Be", 0.7339, 0.9948, 0.3173], ["O", 0.6211, 0.6789, 0.7718], ["Si", 0.3623, 0.3666, 0.6867], ["Be", 0.2498, 0.4271, 0.7646], ["O", 0.4296, 0.7622, 0.4653], ["O", 0.3729, 0.6015, 0.3617], ["O", 0.1352, 0.3383, 0.3579], ["O", 0.2587, 0.4048, 0.661], ["O", 0.8915, 0.0257, 0.5527], ["Si", 0.0617, 0.3373, 0.4779], ["O", 0.6175, 0.7678, 0.4077], ["Be", 0.7357, 0.1651, 0.6019], ["N", 0.8027, 0.3456, 0.7008], ["N", 0.0826, 0.4144, 0.8452], ["Si", 0.6516, 0.2623, 0.3337], ["O", 0.9893, 0.4011, 0.5146], ["O", 0.4302, 0.555, 0.5212], ["N", 0.5602, 0.8853, 0.3292], ["N", 0.8482, 0.1953, 0.8457], ["Si", 0.5065, 0.471, 0.5399], ["Si", 0.848, 0.4671, 0.7471], ["O", 0.1673, 0.8457, 0.5635], ["H", 0.3903, 0.9446, 0.2259], ["H", 0.8027, 0.2987, 0.2719], ["H", 0.998, 0.9915, 0.1852], ["H", 0.1464, 0.0668, 0.218], ["H", 0.1403, 0.1569, 0.8045], ["H", 0.5846, 0.4351, 0.833], ["H", 0.363, 0.7328, 0.8958], ["H", 0.8625, 0.4079, 0.9261]]}, "structure_after_r2scan": {"lattice_angstrom": [[11.0, 0.0, 0.0], [-5.5, 9.526, 0.0], [0.0, 0.0, 27.011]], "sites_fractional": [["Mo", 0.1705, 0.6482, 0.0545], ["S", 0.837, 0.3137, 0.9983], ["S", 0.8372, 0.3149, 0.1128], ["Mo", 0.3378, 0.9818, 0.0543], ["S", 0.0037, 0.6481, 0.9968], ["S", 0.0043, 0.6489, 0.1125], ["Mo", 0.1703, 0.1484, 0.0543], ["S", 0.8369, 0.815, 0.9967], ["S", 0.8373, 0.8152, 0.1123], ["Mo", 0.3371, 0.4819, 0.0545], ["S", 0.0038, 0.1488, 0.9966], ["S", 0.004, 0.1487, 0.1122], ["Mo", 0.5041, 0.8149, 0.0546], ["S", 0.1701, 0.4813, 0.9967], ["S", 0.1712, 0.4823, 0.1125], ["Mo", 0.5039, 0.3148, 0.0547], ["S", 0.1707, 0.9816, 0.9965], ["S", 0.1715, 0.9818, 0.1117], ["Mo", 0.6702, 0.6481, 0.0547], ["S", 0.3375, 0.3153, 0.9966], ["S", 0.3367, 0.3148, 0.1123], ["Mo", 0.8371, 0.9821, 0.0545], ["S", 0.504, 0.6483, 0.9967], ["S", 0.5036, 0.6482, 0.1124], ["Mo", 0.6696, 0.1472, 0.0551], ["S", 0.3375, 0.815, 0.9966], ["S", 0.3373, 0.8151, 0.1123], ["Mo", 0.8372, 0.4821, 0.055], ["S", 0.5045, 0.1486, 0.9967], ["S", 0.5032, 0.1479, 0.1126], ["Mo", 0.0039, 0.8148, 0.0544], ["S", 0.6706, 0.4816, 0.9969], ["S", 0.6702, 0.4816, 0.1126], ["Mo", 0.0048, 0.3153, 0.0549], ["S", 0.6703, 0.9817, 0.9968], ["S", 0.6704, 0.981, 0.1127], ["Be", 0.5999, 0.122, 0.5197], ["O", 0.0619, 0.0874, 0.3146], ["O", 0.1459, 0.6848, 0.3953], ["O", 0.6995, 0.2971, 0.5075], ["Si", 0.0222, 0.1706, 0.3609], ["O", 0.3138, 0.6368, 0.8907], ["O", 0.7793, 0.3549, 0.2955], ["O", 0.6715, 0.8795, 0.6005], ["O", 0.3377, 0.5434, 0.8037], ["O", 0.0605, 0.4844, 0.6534], ["Be", 0.4481, 0.0616, 0.81], ["Be", 0.5008, 0.783, 0.5999], ["Be", 0.4111, 0.2992, 0.7832], ["O", 0.7693, 0.4679, 0.4313], ["O", 0.3988, 0.832, 0.5856], ["Be", 0.8762, 0.8308, 0.6556], ["O", 0.0505, 0.1567, 0.8017], ["O", 0.7103, 0.2275, 0.3839], ["O", 0.5028, 0.4334, 0.815], ["Be", 0.7199, 0.9681, 0.5448], ["O", 0.3186, 0.1607, 0.3568], ["Si", 0.785, 0.1468, 0.4067], ["O", 0.8736, 0.5766, 0.6422], ["Be", 0.0703, 0.9078, 0.5836], ["O", 0.8331, 0.6326, 0.3545], ["Si", 0.6412, 0.3726, 0.466], ["O", 0.6759, 0.8552, 0.5045], ["Be", 0.1578, 0.6185, 0.4425], ["N", 0.1343, 0.0826, 0.5948], ["Si", 0.533, 0.7366, 0.3542], ["Be", 0.1209, 0.3795, 0.6392], ["O", 0.5579, 0.853, 0.7243], ["N", 0.8474, 0.097, 0.3585], ["O", 0.0311, 0.2339, 0.617], ["O", 0.3297, 0.9364, 0.4279], ["N", 0.3897, 0.078, 0.6036], ["O", 0.6603, 0.0206, 0.4402], ["O", 0.3807, 0.9289, 0.7707], ["Si", 0.9059, 0.3747, 0.8496], ["Be", 0.0057, 0.2479, 0.8342], ["Be", 0.1657, 0.0611, 0.3527], ["O", 0.2761, 0.7128, 0.7074], ["O", 0.5242, 0.4987, 0.6882], ["Si", 0.0443, 0.1588, 0.5644], ["Be", 0.2166, 0.8228, 0.7873], ["N", 0.9085, 0.5826, 0.5427], ["Si", 0.684, 0.1719, 0.7057], ["O", 0.0835, 0.0769, 0.7119], ["N", 0.3782, 0.3001, 0.5488], ["O", 0.122, 0.8879, 0.7742], ["Si", 0.216, 0.8459, 0.3823], ["Si", 0.949, 0.9885, 0.2693], ["O", 0.9264, 0.2462, 0.44], ["Si", 0.347, 0.9373, 0.5685], ["Be", 0.253, 0.2283, 0.5055], ["N", 0.2031, 0.4865, 0.4463], ["O", 0.5396, 0.1148, 0.3077], ["O", 0.1164, 0.9196, 0.3855], ["O", 0.6504, 0.9168, 0.8181], ["O", 0.4676, 0.6484, 0.6266], ["O", 0.8128, 0.0023, 0.2679], ["Si", 0.4555, 0.9438, 0.3044], ["O", 0.3017, 0.8855, 0.3311], ["O", 0.8433, 0.4257, 0.8024], ["O", 0.1298, 0.4401, 0.74], ["O", 0.7021, 0.1261, 0.7601], ["Be", 0.4094, 0.8269, 0.7331], ["N", 0.4872, 0.2379, 0.441], ["Be", 0.9188, 0.6612, 0.6954], ["Be", 0.3404, 0.8394, 0.4768], ["O", 0.8948, 0.8231, 0.2857], ["O", 0.2727, 0.0038, 0.6969], ["Be", 0.391, 0.0581, 0.7381], ["Si", 0.8835, 0.4306, 0.646], ["Be", 0.0395, 0.0979, 0.6507], ["O", 0.2258, 0.0817, 0.4744], ["O", 0.856, 0.4415, 0.8935], ["N", 0.1188, 0.2512, 0.5123], ["Si", 0.1187, 0.9467, 0.7201], ["O", 0.5218, 0.1343, 0.6996], ["Si", 0.3737, 0.0773, 0.464], ["O", 0.422, 0.8978, 0.2462], ["Be", 0.0817, 0.7044, 0.5305], ["O", 0.4054, 0.1608, 0.7834], ["Be", 0.3566, 0.6001, 0.4836], ["Be", 0.1198, 0.0208, 0.4298], ["Si", 0.8233, 0.6291, 0.5848], ["Si", 0.6658, 0.8539, 0.7651], ["O", 0.3743, 0.3925, 0.4038], ["N", 0.8171, 0.3339, 0.5962], ["N", 0.0529, 0.0246, 0.2197], ["Be", 0.7353, 0.4932, 0.3801], ["O", 0.3226, 0.3412, 0.7463], ["O", 0.0058, 0.5939, 0.7261], ["Si", 0.8567, 0.4085, 0.5389], ["O", 0.7218, 0.7169, 0.6745], ["Si", 0.4403, 0.2933, 0.3846], ["Si", 0.6912, 0.0837, 0.8207], ["O", 0.6815, 0.085, 0.5542], ["O", 0.6067, 0.4788, 0.4953], ["O", 0.1848, 0.7101, 0.4906], ["Si", 0.2704, 0.4551, 0.3907], ["O", 0.1975, 0.6924, 0.8133], ["Si", 0.7804, 0.7084, 0.3207], ["Si", 0.2247, 0.5765, 0.8391], ["Si", 0.5864, 0.6132, 0.6388], ["O", 0.9923, 0.8204, 0.6885], ["Be", 0.6706, 0.6216, 0.7248], ["O", 0.6263, 0.6828, 0.3206], ["Si", 0.3201, 0.1829, 0.5951], ["Be", 0.9741, 0.0584, 0.7546], ["Si", 0.1375, 0.5665, 0.709], ["O", 0.5615, 0.0908, 0.8449], ["Be", 0.3999, 0.1046, 0.6613], ["N", 0.9019, 0.8034, 0.5942], ["Be", 0.4909, 0.5684, 0.8014], ["N", 0.6366, 0.5527, 0.5885], ["O", 0.3676, 0.2482, 0.6547], ["Be", 0.737, 0.9704, 0.6483], ["N", 0.4259, 0.0077, 0.5103], ["Si", 0.6015, 0.854, 0.4549], ["Be", 0.8324, 0.9039, 0.5904], ["O", 0.7827, 0.5742, 0.7357], ["N", 0.5909, 0.3725, 0.3518], ["O", 0.8825, 0.9783, 0.6495], ["O", 0.8277, 0.9413, 0.7497], ["O", 0.7179, 0.1011, 0.6571], ["O", 0.079, 0.1157, 0.4055], ["Be", 0.7347, 0.9979, 0.3157], ["O", 0.6184, 0.6825, 0.7715], ["Si", 0.3601, 0.3701, 0.6864], ["Be", 0.2459, 0.4287, 0.7645], ["O", 0.4282, 0.7646, 0.4646], ["O", 0.3724, 0.6041, 0.3616], ["O", 0.1357, 0.3404, 0.357], ["O", 0.2568, 0.4095, 0.6612], ["O", 0.8892, 0.0298, 0.553], ["Si", 0.0598, 0.3397, 0.4773], ["O", 0.6175, 0.771, 0.4074], ["Be", 0.7337, 0.1679, 0.6017], ["N", 0.801, 0.3491, 0.7007], ["N", 0.079, 0.4176, 0.8459], ["Si", 0.6494, 0.2627, 0.3336], ["O", 0.9887, 0.4043, 0.5144], ["O", 0.4285, 0.5576, 0.5209], ["N", 0.5607, 0.8867, 0.328], ["N", 0.845, 0.1985, 0.8461], ["Si", 0.5057, 0.474, 0.5397], ["Si", 0.8459, 0.4708, 0.7472], ["O", 0.1661, 0.8489, 0.563], ["H", 0.3499, 0.9092, 0.2307], ["H", 0.8388, 0.3176, 0.2866], ["H", 0.0236, 0.9683, 0.1883], ["H", 0.1518, 0.1061, 0.2184], ["H", 0.1294, 0.1468, 0.8111], ["H", 0.5813, 0.4403, 0.8333], ["H", 0.3718, 0.7372, 0.893], ["H", 0.8594, 0.4095, 0.9264]]}, "definitions": "The barrier for holes is the channel's valence edge less the insulator's, and that for electrons is the insulator's conduction edge less the channel's. By our own rule, the glass's valence edge passes over one filled level for every 20 anions, which in oxides usually puts it 0.2 to 0.7 eV under the highest, and with nitrogen can put it further. Its conduction edge passes over up to as many empty levels that are spread over fewer than ten atoms.", "notes_on_the_results": {"caveats": ["The barriers rest on the dipoles of the film's faces, which the potential and the assumed amount of hydrogen set, and the standard errors leave that out. The potential feels no long-range field, and nothing keeps a film unpolarised. So a stack's barriers are for the film's middle, between faces whose own can differ by up to 1 eV in the stacks that count. An insulator that is grown on a sheet may meet it quite differently, and its screening of the sheet's gap isn't included."]}, "run_times": ["r²SCAN and HSE06 on the channel in our DFT code, 2 runs (3 to 12 atoms): 8 to 30 s each on 16 vCPUs (AMD EPYC, Intel Xeon).", "melt, quench and vibrations of the glass with PET-MAD, 6 runs (132 atoms): 3,693 to 4,147 s each on 4 vCPUs (AMD EPYC).", "r²SCAN relaxation of the glass in our DFT code, 6 runs (132 atoms): 195 to 330 s each on 16 vCPUs (AMD EPYC, Intel Xeon).", "levels of the glass in our DFT code, once with HSE06 and twice with dielectric-dependent PBE0, 6 runs (132 atoms): 140 to 276 s each on 16 vCPUs (AMD EPYC, Intel Xeon).", "melt and quench of the film with PET-MAD, 16 runs (158 atoms): 1,900 to 3,773 s each on 4 vCPUs (AMD EPYC, Intel Xeon).", "relaxation of the sheet on the film with PET-MAD and D3, 16 runs (194 atoms): 597 to 996 s each on 4 vCPUs (AMD EPYC).", "r²SCAN+rVV10 relaxation of the stack in our DFT code, 16 runs (194 atoms): 61 to 322 s each on 16 vCPUs (AMD EPYC, Intel Xeon)."]}